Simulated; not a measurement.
{"formula": "RbNa2Ag3As2", "space_group": "R-3m", "property": "effective masses", "method": {"name": "r²SCAN+rVV10 without spin–orbit coupling or phonons, as the bare bands' conductivity masses, averaged over each edge's carriers at 300 K", "program": "The DFT code and BoltzTraP2 26.3.1", "known_error": "In our tests against HSE06 with spin–orbit coupling, r²SCAN's mean masses were 8% off for the electrons of 12 semiconductors and 13% off for the holes of nine, which were mostly too light."}, "notes": ["A carrier's mass is the harmonic mean over directions.", "The distance to the next band is the least at one k-point, among the states within 0.1 eV of the edge.", "Spin–orbit coupling splits a degenerate valence top, and can make the holes' density-of-states mass lighter.", "Coordinates of k are in the reciprocal axes of the conventional cell."], "caution": "The crystal's structure or ground state is in some doubt; see the notes after the results.", "values": {"electron_mass_mₑ": 0.22, "electron_masses_by_direction_mₑ": {"in the ab plane": 0.15, "along c": 2.3}, "electron_density_of_states_mass_mₑ": 0.43, "effective_density_of_conduction_states_at_300_K_per_cm3": 7.1e+18, "conduction_bottom_at": "zone-boundary point k = (0, 0, 1.5)", "distance_to_the_next_conduction_band_eV": 0.76, "hole_mass_mₑ": 0.43, "hole_masses_by_direction_mₑ": {"in the ab plane": 0.34, "along c": 0.83}, "hole_density_of_states_mass_mₑ": 0.72, "effective_density_of_valence_states_at_300_K_per_cm3": 1.5e+19, "valence_top_at": "zone-boundary point k = (0, 0, 1.5)", "distance_to_the_next_valence_band_eV": 0.0}, "structure": {"cell": {"a": 5.697, "c": 20.747}, "sites": [["Rb", "3a", 0, 0, 0], ["Na", "6c", 0, 0, 0.4099], ["Ag", "9d", 0.5, 0, 0.5], ["As", "6c", 0, 0, 0.2609]], "relaxed_in": "r²SCAN+rVV10", "starting_structure": "a calculated one, made by putting other elements into a structure from the Materials Project or the Crystallography Open Database and relaxing it with the learned potential PET-OMat"}, "ground_state": {"method": "r²SCAN+rVV10", "program": "dft", "energy_above_hull_meV_per_atom": 0, "magnetic_order": "none"}, "notes_on_the_results": {"notes": ["Two bands meet at the valence top, to within 5 meV.", "The remaining notes are on the crystal's structure and ground state.", "At its size, the gap in r²SCAN+rVV10 is typically 20 to 40% too narrow, by our tests, and can be under half the real one."]}, "run_times": {"this_property": ["r²SCAN+rVV10 single point with band energies (8 atoms, 196 k-points, bands at 40 k-points): 24 s on 4 vCPUs (Intel Xeon).", "r²SCAN+rVV10 single point with band energies, 5 runs (8 atoms, 196 k-points): from 7 s (bands at 151 k-points) to 13 s (bands at 253 k-points) on 16 vCPUs, summing to 47 s.", "BoltzTraP2, band interpolation and Boltzmann transport (8 atoms, 3 bands, 660 irreducible k-points): 19 s on 4 vCPUs (Intel Xeon).", "Together these used 15 vCPU-minutes."]}}